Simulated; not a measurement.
{"material": "amorphous Ti₉₁Ta₉ oxide", "family": "optical oxide films and glasses", "design": {"base": "Ti", "second": "Ta", "second_percent": 9, "third": null, "third_percent": 0, "fourth": null, "fourth_percent": 0}, "nominal_atomic_percent": {"O": 67.16, "Ta": 2.96, "Ti": 29.89}, "method": "One cell of this glass, which learned potentials quenched from the melt and DFT then relaxed. One cell's values scatter about the glass's. Springs kept the hot anions from pairing. So fast a quench leaves more disorder than a real glass has, and the composition may really crystallise or unmix. VASP then calculated the cells in r²SCAN+rVV10 at one k-point, without spin. A learned potential proposes how the ions follow a strain or a field, and directions in which it slides are pinned. That can leave one cell's modulus a fifth too high. The moduli are Voigt's averages, an upper bound. Neighbours are counted within 1.32 times the cation's usual distance to its three nearest anions, and their means are over the cations. The mean bond length averages each kind of bond's median. The formation energy is from the elements' crystals and molecules, with no correction. The electrons' responses are plain r²SCAN's. The spectrum is of independent electrons on a finer mesh, with the empty bands raised by HSE06's shift. Tauc's line is fitted where α is 30,000 to 200,000 per cm, and no gap is given where it ends well below the cells' lowest transitions. The index is at 633 nm, from ε∞ in a finite field, with that spectrum's dispersion.", "check_against_measurements": {"summary": "Against measurements on dense films and bulk glasses of oxides and oxynitrides, this method's mean error, and its root-mean-square error in a change, were: density 1% low and 5% (45 cases); Young's modulus 18% low and 21% (29 cases); index 1% high and 3% (34 cases); dielectric constant κ 3% low and 37% (76 cases); Tauc gap 13% low and 23% (31 cases, and 1 with no value). Over amorphous materials of all sorts, they were 1% high and 2% for 50 bond lengths, and 1% high and 13% for 53 coordination numbers. No formation energy or thermal conductivity was compared.", "properties": {"density": {"bar": "met", "least_change_taken_as_resolved": "12%"}, "Young's modulus": {"bar": "missed, with an error in a change of 21% (23% among films), against a bar of 11% and 64% for predicting no change", "least_change_taken_as_resolved": "26%"}, "refractive index": {"bar": "missed, with an error in a change of 4.1% among films, against a bar of 3.5% and 19% for predicting no change", "least_change_taken_as_resolved": "7%"}, "dielectric constant κ": {"bar": "missed, with an error in a change of 37% (45% among films), against a bar of 15% and 90% for predicting no change", "least_change_taken_as_resolved": "57%"}, "Tauc gap": {"bar": "missed, with an error in a change of 23%, against a bar of 9% and 39% for predicting no change", "least_change_taken_as_resolved": "26%"}, "mean bond length": {"bar": "missed, with an error in a change of 2.7% among films, against a bar of 2% and 22% for predicting no change", "least_change_taken_as_resolved": "4%"}, "mean coordination number": {"bar": "missed, with an error in a change of 13% (15% among films), against a bar of 10% and 69% for predicting no change", "least_change_taken_as_resolved": "17%"}}}, "atoms_in_the_cell": {"O": 68, "Ta": 4, "Ti": 29}, "density_g_per_cm3": 4.474, "youngs_modulus_gpa": 96.728, "mean_coordination": 5.424, "mean_bond_length_angstrom": 1.934, "formation_energy_ev_per_atom": -3.25, "bulk_modulus_gpa": 85.599, "shear_modulus_gpa": 36.872, "failures": [], "structure_from_the_learned_potential": {"cubic_cell_side_angstrom": 10.542, "positions_angstrom": {"O": [[4.145, 2.004, 3.951], [6.145, 6.224, 6.769], [8.365, 7.748, 7.316], [5.866, 8.626, 7.82], [1.745, 7.964, 10.135], [3.65, 2.802, 7.091], [9.699, 7.703, 4.869], [8.445, 0.54, 10.538], [10.448, 0.781, 6.069], [3.659, 1.929, 1.287], [5.069, 7.188, 3.707], [4.937, 0.079, 6.282], [9.824, 2.512, 4.309], [7.695, 8.392, 9.878], [0.041, 9.377, 8.366], [2.94, 6.871, 8.502], [1.269, 1.013, 3.085], [9.925, 3.874, 9.535], [1.857, 9.044, 4.531], [2.608, 3.521, 9.779], [7.89, 0.34, 5.579], [10.378, 6.601, 8.474], [2.075, 1.303, 8.669], [1.853, 3.249, 4.883], [0.51, 1.988, 0.253], [5.111, 10.358, 1.369], [7.371, 6.138, 3.209], [7.823, 0.079, 8.0], [3.459, 5.333, 6.426], [5.516, 7.471, 0.897], [1.049, 7.094, 6.404], [6.769, 5.157, 1.086], [4.728, 1.316, 9.306], [3.274, 8.277, 1.609], [1.267, 3.86, 7.478], [1.845, 3.695, 1.975], [0.831, 7.503, 2.451], [10.084, 1.494, 8.407], [6.882, 8.566, 5.249], [2.281, 9.273, 7.327], [7.541, 2.974, 9.888], [5.944, 2.547, 5.859], [8.265, 3.084, 6.751], [2.157, 10.509, 0.773], [8.915, 6.672, 0.798], [9.159, 0.149, 3.247], [8.963, 2.613, 1.678], [5.795, 3.939, 8.057], [7.058, 8.643, 2.529], [4.449, 4.453, 2.529], [2.382, 0.766, 5.854], [4.298, 9.853, 3.819], [5.773, 4.898, 4.745], [10.022, 5.016, 3.043], [7.848, 5.678, 9.12], [8.129, 5.57, 5.607], [4.915, 3.88, 10.381], [0.581, 5.574, 0.529], [10.16, 9.231, 0.459], [10.408, 4.981, 5.836], [5.231, 6.491, 9.142], [3.091, 5.855, 0.771], [1.794, 5.866, 4.146], [4.038, 7.94, 5.99], [6.321, 2.614, 2.123], [4.041, 9.169, 9.73], [7.654, 3.481, 3.991], [6.719, 0.616, 3.388]], "Ta": [[1.121, 0.252, 7.517], [6.27, 4.427, 2.856], [3.822, 7.332, 10.299], [4.898, 8.592, 2.494]], "Ti": [[9.737, 5.685, 9.92], [6.683, 4.088, 6.387], [6.47, 6.693, 4.864], [1.805, 4.777, 5.855], [3.473, 4.106, 1.012], [3.356, 9.508, 5.477], [1.744, 1.758, 1.519], [1.224, 8.821, 1.075], [9.129, 2.211, 10.453], [0.99, 2.987, 8.954], [7.363, 7.013, 1.473], [0.949, 7.535, 4.36], [1.314, 7.792, 8.166], [6.596, 9.821, 6.708], [6.599, 4.426, 9.767], [8.968, 9.669, 9.611], [7.023, 7.338, 8.491], [8.3, 1.851, 3.12], [4.318, 1.797, 5.779], [5.077, 1.33, 2.601], [7.793, 9.77, 3.908], [1.035, 5.455, 2.258], [4.35, 6.643, 7.226], [4.184, 2.939, 8.81], [0.986, 1.688, 4.704], [9.297, 4.325, 4.534], [3.917, 0.213, 10.524], [9.569, 6.703, 6.411], [8.761, 1.348, 6.938]]}}, "structure_relaxed_by_dft": {"cubic_cell_side_angstrom": 10.59, "positions_angstrom": {"O": [[4.183, 1.951, 3.949], [6.176, 6.265, 6.789], [8.427, 7.743, 7.342], [5.955, 8.693, 7.854], [1.773, 8.013, 10.19], [3.688, 2.772, 7.129], [9.743, 7.674, 4.87], [8.542, 0.558, 10.527], [10.489, 0.732, 6.083], [3.65, 1.97, 1.26], [5.117, 7.211, 3.721], [4.956, 0.08, 6.318], [9.839, 2.488, 4.359], [7.762, 8.428, 9.905], [0.052, 9.431, 8.424], [2.965, 6.912, 8.538], [1.263, 1.024, 3.083], [10.004, 3.903, 9.6], [1.836, 9.078, 4.621], [2.623, 3.543, 9.802], [7.889, 0.393, 5.574], [10.443, 6.641, 8.576], [2.086, 1.291, 8.731], [1.843, 3.213, 4.912], [0.514, 2.011, 0.238], [5.086, 10.428, 1.412], [7.4, 6.194, 3.224], [7.914, 0.076, 7.989], [3.46, 5.323, 6.45], [5.526, 7.533, 0.895], [1.021, 7.145, 6.464], [6.78, 5.219, 1.089], [4.741, 1.34, 9.375], [3.286, 8.315, 1.619], [1.291, 3.871, 7.504], [1.847, 3.723, 1.964], [0.857, 7.529, 2.481], [10.166, 1.542, 8.384], [6.924, 8.631, 5.271], [2.284, 9.299, 7.386], [7.593, 3.042, 9.967], [5.954, 2.598, 5.863], [8.295, 3.105, 6.743], [2.169, 10.557, 0.772], [8.94, 6.712, 0.832], [9.161, 0.148, 3.262], [9.021, 2.586, 1.696], [5.83, 3.97, 8.094], [7.046, 8.715, 2.534], [4.477, 4.449, 2.515], [2.379, 0.758, 5.897], [4.27, 9.777, 3.915], [5.815, 4.94, 4.761], [10.056, 4.983, 3.092], [7.889, 5.718, 9.182], [8.166, 5.569, 5.632], [4.936, 3.905, 10.416], [0.57, 5.639, 0.576], [10.232, 9.247, 0.477], [10.465, 5.0, 5.866], [5.271, 6.526, 9.173], [3.131, 5.887, 0.734], [1.765, 5.871, 4.187], [4.068, 7.949, 6.063], [6.38, 2.673, 2.095], [4.078, 9.222, 9.768], [7.684, 3.516, 3.972], [6.707, 0.651, 3.379]], "Ta": [[1.137, 0.258, 7.548], [6.299, 4.49, 2.868], [3.855, 7.385, 10.336], [4.91, 8.651, 2.523]], "Ti": [[9.779, 5.722, 10.006], [6.723, 4.133, 6.409], [6.498, 6.748, 4.888], [1.811, 4.743, 5.881], [3.475, 4.141, 0.99], [3.357, 9.522, 5.559], [1.744, 1.756, 1.508], [1.261, 8.84, 1.107], [9.171, 2.253, 10.504], [0.994, 2.992, 8.988], [7.374, 7.061, 1.477], [0.95, 7.561, 4.392], [1.323, 7.827, 8.23], [6.645, 9.892, 6.729], [6.614, 4.482, 9.806], [9.07, 9.687, 9.676], [7.073, 7.383, 8.523], [8.311, 1.867, 3.137], [4.361, 1.792, 5.791], [5.107, 1.437, 2.531], [7.764, 9.85, 3.899], [1.012, 5.447, 2.307], [4.361, 6.62, 7.262], [4.209, 2.962, 8.847], [0.969, 1.648, 4.721], [9.331, 4.304, 4.599], [3.927, 0.214, 10.565], [9.634, 6.715, 6.428], [8.811, 1.351, 6.924]]}}, "run_times": ["melt and quench on the learned potential PET-MAD-S 1.6, 6 runs (97 to 101 atoms): 7,285 to 7,803 s each on 4 vCPUs (AMD EPYC).", "r²SCAN+rVV10 relaxation in VASP, 6 runs (97 to 101 atoms): 778 to 4,375 s each on 16 vCPUs (AMD EPYC, Intel Xeon).", "r²SCAN response to a field in VASP, 4 runs (97 to 101 atoms): 805 to 1,742 s each on 16 vCPUs (AMD EPYC, Intel Xeon).", "r²SCAN+rVV10 force constants in VASP, 4 runs (97 to 101 atoms): 561 to 3,274 s each on 16 vCPUs (AMD EPYC, Intel Xeon).", "r²SCAN+rVV10 elastic constants in VASP, 6 runs (97 to 101 atoms): 1,169 to 2,412 s each on 16 vCPUs (AMD EPYC, Intel Xeon).", "HSE06 levels in VASP, 4 runs (97 to 101 atoms): 180 to 330 s each on 16 vCPUs (AMD EPYC, Intel Xeon).", "r²SCAN optical spectrum in VASP, 4 runs (97 to 101 atoms): 618 to 795 s each on 16 vCPUs (AMD EPYC, Intel Xeon)."]}